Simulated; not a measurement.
{"formula": "ZnSiP2", "space_group": "I-42d", "property": "a calculation that gave no result", "of": "the electronic and static permittivities, Born charges and optical vibrations at Γ", "method": {"name": "the dielectric response, starting from the crystal as relaxed in HSE06+D3", "program": "our DFT code", "in_general": "Perturbation theory gives the electronic permittivity and Born charges, without dispersion corrections. Where it can't take the ground state's functional, the crystal is relaxed in another. Harmonic vibrations give the ions' part. Against measurements, r²SCAN's electronic permittivity was typically 5% off (HSE06's 2%), at worst 31% high or 66% low, and the top frequency 3%. Across 120 crystals, r²SCAN's static permittivity was typically 4% off below 20, and 21% above. Our DFT code gives the electrons' response and force constants. A repeat uses VASP. Our own scripts take slopes where VASP gives only forces or Berry phases, impose symmetry and sum rules, find the modes, and apply Gonze and Lee's formulas."}, "notes": ["Its times may leave out other runs that it had begun."], "structure": {"cell": {"a": 5.336, "c": 10.345}, "sites": [["Zn", "4a", 0, 0, 0], ["Si", "4b", 0, 0, 0.5], ["P", "8d", 0.2685, 0.25, 0.125]], "relaxed_in": "HSE06+D3", "starting_structure": "a calculated one from the Open Quantum Materials Database"}, "notes_on_the_results": {"notes": ["It was stopped before it finished."]}, "run_times": {"this_calculation": ["Our DFT code, HSE06+D3 DFPT Γ-point phonons with their ground state (8 atoms, 75 k-points): 6.1 min on 16 vCPUs (AMD EPYC).", "Our DFT code, r²SCAN DFPT Γ-point phonons with their ground state, 2 runs (8 atoms): 16 s (75 k-points) and 42 s (147 k-points) on 16 vCPUs (AMD EPYC).", "Our DFT code, HSE06 single point (8 atoms, 75 k-points): 14 s on 16 vCPUs (AMD EPYC).", "Our DFT code, HSE06 DFPT permittivity and Born charges with their ground state (8 atoms, 75 k-points): 4.0 min on 16 vCPUs (AMD EPYC).", "Our DFT code, HSE06 DFPT permittivity and Born charges with their ground state, unfinished (8 atoms, 245 k-points): 5.0 h on 16 vCPUs (AMD EPYC).", "Together these used 83 vCPU-hours."]}}